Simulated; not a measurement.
{"formula": "Mo0.75Ta0.25Se2", "space_group": "P6_3/mmc", "property": "random alloy", "of": {"alloy": "Mo1-xTaxSe2", "x": 0.25}, "method": {"name": "r²SCAN+rVV10 on a special quasirandom cell of 48 atoms, at 0 K and without the entropy of mixing", "program": "The DFT code, and icet 4.0 for the arrangement", "known_error": "We have no test on such alloys, and in our tests on eight alloys of two metals, the mixing energy missed the measured or fitted one by 17 meV per atom on average, and by 48 in Cu–Au."}, "notes": ["The cell holds only 4 Ta atoms, so it is a rough stand-in for a random alloy.", "The distances are means over each shared site's 6 nearest atoms.", "The formation energy is relative to bcc Mo, bcc Ta and trigonal Se."], "structure": {"cell": {"a": 3.349, "c": 12.929}, "sites": [[{"Mo": 0.75, "Ta": 0.25}, "2c", "1/3", "2/3", 0.25], ["Se", "4f", "1/3", "2/3", 0.6222]], "relaxed_in": "r²SCAN+rVV10", "starting_structure": "one between the relaxed MoSe2 and TaSe2, both begun in the structure of MoSe2, which is a calculated one from the Materials Project"}, "values": {"mixing_energy_meV_per_atom": 6.4, "interaction_parameter_eV_per_shared_site": 0.102, "formation_energy_eV_per_atom": -0.795, "net_spin_moment_μB_per_atom": null, "density_g_per_cm3": 7.28, "volume_Å3_per_atom": 20.93, "volume_above_vegards_law_percent": -0.8, "mean_nearest_neighbour_distances_Å": {"Mo–Se": 2.54, "Ta–Se": 2.57}}, "ground_state": {"method": "r²SCAN+rVV10", "program": "dft", "energy_above_hull_meV_per_atom": 6}, "notes_on_the_results": {"notes": ["The cell has no gap in r²SCAN+rVV10, so HSE06 wasn't run.", "By a learned potential, MoSe2 would distort in this structure and gain 1 meV per atom. Its energy and volume leave that out, while the alloy's cell was free to distort, so the mixing energy may be too low, and the departure from Vegard's law may be the distortion's.", "The mixing energy takes the end members on the cell's own k-points, and would be 6.4 meV per atom with them on their usual meshes. In our tests on small cells of metals, the k-points left errors of up to 4 meV per atom in the mixing energy.", "The cell's spins were started in the antiferromagnetic order that was found for TaSe2. No other start was tried, so a lower state may exist, and a real alloy's spins may be disordered. The mixing energy is taken from each end member's own lowest state, which for MoSe2 has no moments.", "The cell's net moment of 0.01 μB per atom doesn't count as a value, since it depends on how this one arrangement shares the atoms between the two directions of spin.", "The structure is the supercell's average, in MoSe2's symmetry, and the atoms lie up to 0.10 Å from its sites. A learned potential took the relaxation's first steps, and DFT finished it."]}, "run_times": {"this_property": ["r²SCAN+rVV10 single point, 7 runs (6 atoms): from 10 s (300 k-points, light settings) to 21 s (300 k-points, spin-polarised, light settings) on 4 vCPUs, summing to 1.9 min.", "r²SCAN+rVV10 single point, 11 runs: from 10 s (12 atoms, 150 k-points, spin-polarised, light settings) to 6.4 min (48 atoms, 90 k-points, spin-polarised) on 16 vCPUs (AMD EPYC), summing to 16 min.", "r²SCAN+rVV10 relaxation, 3 runs (6 atoms): from 19 s (98 k-points, 2 steps) to 40 s (98 k-points, 7 steps) on 4 vCPUs (Intel Xeon), summing to 85 s.", "r²SCAN+rVV10 relaxation, 7 runs (spin-polarised): from 13 s (6 atoms, 363 k-points, 7 steps) to 3.7 min (48 atoms, 20 k-points, 5 steps) on 16 vCPUs (AMD EPYC), summing to 9.1 min.", "r²SCAN+rVV10 single point with band energies, 3 runs (6 atoms, 300 k-points): from 7 s (bands at 20 k-points) to 29 s (bands at 97 k-points) on 4 vCPUs (Intel Xeon), summing to 46 s.", "r²SCAN+rVV10 single point with band energies, 3 runs (24 atoms, 256 k-points, spin-polarised): from 58 s (bands at 18 k-points) to 98 s (bands at 79 k-points) on 16 vCPUs (AMD EPYC), summing to 4.0 min.", "The learned potential PET-MAD, first guess at the structure, which DFT may not use (6 atoms): 8 s on 4 vCPUs (AMD EPYC).", "The learned potential PET-OMat, relaxations of the shaken end members, with the choice of their supercell (48 atoms): 93 s on 4 vCPUs (Intel Xeon).", "icet and the learned potential PET-OMat, search for a special quasirandom structure, and its relaxation to start DFT from (48 atoms): 2.0 min on 4 vCPUs (Intel Xeon).", "r²SCAN+rVV10 relaxation, unconverged (48 atoms, 20 k-points, spin-polarised, 6 steps): 6.7 min on 16 vCPUs (AMD EPYC).", "Together these used 10 vCPU-hours.", "Its runs, timed or not, include those on its pure end members."]}}